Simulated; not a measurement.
{"material": "Y on CdZnTe₂(001)", "family": "semiconductors under one contact", "design": {"semiconductor": "CdZnTe2", "face": "(001)", "contact": "Y"}, "name": "Y on CdZnTe₂(001)", "semiconductor": "CdZnTe2", "semiconductor_face": "(001)", "contact": "Y", "contact_structure": "hcp", "contact_space_group": "P6_3/mmc", "spin": "none, so any magnetic order is left out", "terminating_element": null, "segregated_element": null, "method": "Periodic cells of alternating semiconductor and contact, each with two interfaces and its own orientation of the contact, which takes the strain. The learned potential PET-MAD chose each cell's endings and arrangement. Our DFT code then relaxed all but the semiconductor's middle in r²SCAN (PAW, 480 eV). A barrier joins r²SCAN's Fermi level to the bulk's HSE06 band edges through the electrostatic potential in that middle, with spin–orbit coupling in the valence edge. It and the interface energy are means of the cell's two interfaces. The interface energy is against the bulk semiconductor and the strained contact, whose strain energy is the learned potential's, at the chemical potentials given, which are in the middle of any range that is left free, and against the pure element for any added atoms. That with no reservoir has each cell at the potentials that favour it least, of those that the two crystals allow with the difference between the two mixed elements held as given. A relaxation has settled once its forces are under 0.12 eV/Å and the next step promises under 0.03 eV, or once they are under 0.35 eV/Å and two steps have gained under 0.03 eV.", "check_against_measurements": {"summary": "The calculated electron barriers were compared with 84 published values, for cleanly laid metals and a few silicides on 16 semiconductors, and their difference between two semiconductors under one contact was 0.42 eV off (root mean square), or 0.38 eV without two partly finished cases. Diamond, SiC, GaN and ZnO were then set aside, as their barriers had been 0.6 to 1.2 eV off in separate checks of changing the contact, and on the other eleven it was 0.30 eV off, against 0.58 eV for predicting none, with barriers that were 0.16 eV too low on average, and nearly 0.4 eV on ZnS, ZnTe and CdTe. The difference between two contacts on one III–V crystal was worse than predicting none, and so was that between two nitrides or other such compounds on Si or Ge. On Ge, counting a later comparison, six of the seven contacts that were calculated under 0.35 eV measure 0.49 to 0.60. The ordered alloys, InAs, GaSb, AlSb, AlP, BP, BAs, BeTe, CdSe, the polar faces of CdS, compound contacts on any of these but Si and Ge, hole barriers, interface energies and the effect of changing the face are unchecked.", "properties": {"electron barrier": {"bar": "missed, with an error in a change of 0.42 eV, against a bar of 0.40 and 1.50 for predicting no change, once two partly finished cases are counted", "least_change_taken_as_resolved": "0.45 eV"}}, "failed": {"a barrier's change between two contacts on one III–V crystal": "an error in a change of 0.22 eV, against a bar of 0.40 and 0.17 for predicting no change", "a barrier's change between two nitrides or other such compounds on Si or Ge": "an error in a change of 0.36 eV, against a bar of 0.40 and 0.26 for predicting no change"}}, "notes": ["every interface is clean and at 0 K; the search lets the outer 3 to 4 Å of each crystal mix, which for a reactive metal can take up most or all of the contact, as that may be only 11 Å thick", "the search is short and can miss the lowest arrangement, and the barriers have no image lowering or band bending", "the k-mesh is shifted to leave out the zone's centre, so states at a band's very edge aren't sampled; a negative barrier means that the Fermi level lies in the band, and its size is rough", "VASP supplied the band edges' small steps from the k-mesh to the true extrema, and the spin–orbit shift", "the two mixed elements' chemical potentials differ as the energies of formation of CdTe and ZnTe do, or as nearly as the contact allows", "CdZnTe₂ is an ordered crystal, which stands for the alloy with equal parts", "a parent compound's calculated gap is 0.2 to 0.4 eV too narrow, so this crystal's is probably narrower than the real alloy's"], "caution": "Some of these results are doubtful; see the notes after them.", "electron_barrier_eV": -0.01, "hole_barrier_eV": 1.49, "hse06_band_gap_eV": 1.48, "interface_energy_J_per_m2": -2.21, "interface_energy_with_no_reservoir_J_per_m2": -1.76, "values_are": "means over the cells", "cells_without_a_result": 0, "barrier_standard_error_eV": 0.19, "barrier_standard_error_is": "from the difference between a cell's two interfaces", "chemical_potentials_against_the_elements_eV": {"Cd": -0.56, "Zn": -0.56, "Te": -0.56, "Y": 0.0}, "cells": [{"contact_face": "(0001)", "contact_strains_percent": [2.9, -1.0], "area_angstrom2": 59.9, "formula": "Cd12Te30Y23Zn12", "electron_barrier_eV": -0.01, "hole_barrier_eV": 1.49, "interface_energy_J_per_m2": -2.21, "rough_electron_barriers_at_the_semiconductors_upper_and_lower_faces_from_the_field_in_its_middle_eV": [-0.2, 0.18], "depth_of_the_deepest_atom_whose_bonding_differs_from_the_bulks_angstrom": 3.4, "k_mesh": [4, 4, 1], "largest_force_eV_per_angstrom": 0.092, "relaxation_settled": true, "thickest_mixed_layer_angstrom": 5.3, "contact_atoms": 23, "contact_atoms_over_3.6_angstrom_from_the_semiconductors": 2, "structure_from_the_learned_potential": {"lattice_angstrom": [[4.468, 4.468, 0.0], [-8.936, 4.468, 0.0], [-2.131, 1.576, 39.948]], "species": ["Te", "Y", "Y", "Y", "Y", "Y", "Te", "Te", "Te", "Y", "Te", "Y", "Y", "Cd", "Cd", "Cd", "Te", "Te", "Te", "Zn", "Zn", "Zn", "Te", "Te", "Te", "Cd", "Cd", "Cd", "Te", "Te", "Te", "Zn", "Zn", "Zn", "Te", "Te", "Te", "Cd", "Cd", "Cd", "Te", "Te", "Te", "Zn", "Zn", "Zn", "Te", "Te", "Te", "Cd", "Cd", "Cd", "Te", "Te", "Te", "Y", "Zn", "Y", "Zn", "Y", "Zn", "Te", "Y", "Y", "Te", "Te", "Te", "Y", "Y", "Y", "Y", "Y", "Y", "Y", "Y", "Y", "Y"], "cartesian_positions_angstrom": [[3.366, 4.66, -16.884], [-3.284, 6.916, -16.614], [-1.868, 3.083, -16.491], [0.204, 5.212, -16.462], [1.703, 1.823, -16.372], [-4.887, 3.988, -16.028], [-4.989, 6.334, -13.953], [0.213, 3.199, -14.029], [-7.187, 4.068, -13.854], [3.196, 4.83, -13.821], [-3.554, 2.438, -13.72], [-1.977, 5.405, -13.657], [-4.953, 4.321, -11.56], [2.267, 3.843, -11.044], [-1.962, 3.345, -10.905], [-2.282, 6.274, -10.814], [0.178, 2.236, -9.471], [-4.668, 6.607, -9.318], [-4.316, 2.26, -9.268], [-4.474, 4.452, -7.764], [-0.002, 0.065, -7.85], [0.01, 4.32, -7.826], [-6.702, 4.468, -6.376], [2.234, 4.468, -6.376], [-2.234, 4.468, -6.376], [-2.234, 6.702, -4.653], [-6.702, 6.702, -4.653], [-2.234, 2.234, -4.653], [-4.468, 2.234, -2.929], [-4.468, 6.702, -2.929], [0.0, 2.234, -2.929], [-4.468, 4.468, -1.464], [0.0, 0.0, -1.464], [0.0, 4.468, -1.464], [-6.702, 4.468, 0.0], [2.234, 4.468, 0.0], [-2.234, 4.468, 0.0], [-2.234, 6.702, 1.724], [-6.702, 6.702, 1.724], [-2.234, 2.234, 1.724], [-4.468, 2.234, 3.447], [-4.468, 6.702, 3.447], [0.0, 2.234, 3.447], [-4.468, 4.468, 4.912], [0.0, 0.0, 4.912], [0.0, 4.468, 4.912], [-6.702, 4.468, 6.376], [2.234, 4.468, 6.376], [-2.234, 4.468, 6.376], [-2.446, 6.716, 8.06], [-6.474, 6.704, 8.086], [-2.253, 2.219, 8.049], [0.116, 2.134, 9.701], [-4.579, 2.326, 9.719], [-4.474, 6.524, 10.185], [-1.227, 4.412, 11.321], [-8.197, 4.496, 11.668], [2.034, 2.822, 12.086], [1.312, 5.986, 12.09], [-4.98, 3.936, 12.336], [-0.835, 1.762, 12.748], [-2.699, 5.892, 13.574], [-8.064, 4.425, 14.569], [0.255, 4.949, 14.559], [2.424, 2.665, 15.201], [-5.008, 3.566, 15.425], [-1.517, 1.972, 15.474], [-2.663, 5.861, 16.932], [3.622, 4.17, 17.715], [0.115, 3.166, 17.71], [-6.354, 4.968, 17.784], [-3.647, 2.15, 17.799], [-2.069, 3.909, 20.394], [1.552, 4.598, 20.485], [-4.58, 6.528, 20.43], [-5.555, 2.996, 20.439], [0.703, 1.207, 20.677]]}, "structure_relaxed_in_r2scan": {"lattice_angstrom": [[4.468, 4.468, 0.0], [-8.936, 4.468, 0.0], [-2.166, 1.565, 39.925]], "species": ["Te", "Y", "Y", "Y", "Y", "Y", "Te", "Te", "Te", "Y", "Te", "Y", "Y", "Cd", "Cd", "Cd", "Te", "Te", "Te", "Zn", "Zn", "Zn", "Te", "Te", "Te", "Cd", "Cd", "Cd", "Te", "Te", "Te", "Zn", "Zn", "Zn", "Te", "Te", "Te", "Cd", "Cd", "Cd", "Te", "Te", "Te", "Zn", "Zn", "Zn", "Te", "Te", "Te", "Cd", "Cd", "Cd", "Te", "Te", "Te", "Y", "Zn", "Y", "Zn", "Y", "Zn", "Te", "Y", "Y", "Te", "Te", "Te", "Y", "Y", "Y", "Y", "Y", "Y", "Y", "Y", "Y", "Y"], "cartesian_positions_angstrom": [[3.378, 4.79, -16.951], [-3.31, 6.949, -16.613], [-1.866, 3.213, -16.481], [0.315, 5.187, -16.439], [1.732, 1.802, -16.367], [-4.849, 3.984, -16.02], [-4.994, 6.355, -14.051], [0.23, 3.192, -14.03], [-7.102, 3.997, -13.921], [3.305, 4.837, -13.861], [-3.53, 2.42, -13.747], [-1.995, 5.406, -13.665], [-5.008, 4.309, -11.686], [2.242, 3.924, -11.08], [-2.011, 3.363, -10.905], [-2.297, 6.299, -10.839], [0.154, 2.256, -9.455], [-4.68, 6.594, -9.334], [-4.329, 2.256, -9.253], [-4.475, 4.454, -7.791], [-0.011, 0.048, -7.886], [0.002, 4.344, -7.84], [-6.702, 4.468, -6.376], [2.234, 4.468, -6.376], [-2.234, 4.468, -6.376], [-2.234, 6.702, -4.653], [-6.702, 6.702, -4.653], [-2.234, 2.234, -4.653], [-4.468, 2.234, -2.929], [-4.468, 6.702, -2.929], [0.0, 2.234, -2.929], [-4.468, 4.468, -1.464], [0.0, 0.0, -1.464], [0.0, 4.468, -1.464], [-6.702, 4.468, 0.0], [2.234, 4.468, 0.0], [-2.234, 4.468, 0.0], [-2.234, 6.702, 1.724], [-6.702, 6.702, 1.724], [-2.234, 2.234, 1.724], [-4.468, 2.234, 3.447], [-4.468, 6.702, 3.447], [0.0, 2.234, 3.447], [-4.468, 4.468, 4.912], [0.0, 0.0, 4.912], [0.0, 4.468, 4.912], [-6.702, 4.468, 6.376], [2.234, 4.468, 6.376], [-2.234, 4.468, 6.376], [-2.395, 6.721, 8.101], [-6.476, 6.705, 8.115], [-2.199, 2.219, 8.064], [0.136, 2.11, 9.724], [-4.5, 2.361, 9.733], [-4.445, 6.561, 10.161], [-1.246, 4.437, 11.336], [-8.206, 4.54, 11.748], [2.108, 2.927, 12.095], [1.215, 5.973, 12.112], [-5.021, 3.871, 12.395], [-0.894, 1.831, 12.734], [-2.812, 5.83, 13.616], [-8.141, 4.392, 14.59], [0.126, 4.873, 14.541], [2.366, 2.651, 15.149], [-5.1, 3.486, 15.461], [-1.572, 1.934, 15.463], [-2.676, 5.836, 17.023], [3.525, 4.137, 17.701], [0.086, 3.096, 17.696], [-6.361, 4.932, 17.78], [-3.678, 2.133, 17.808], [-2.07, 3.875, 20.416], [1.54, 4.61, 20.487], [-4.548, 6.549, 20.36], [-5.489, 3.04, 20.55], [0.765, 1.21, 20.65]]}}], "notes_on_the_results": {"notes": ["in cell 1 the two interfaces together are rich in the semiconductor's anions, as the search could choose among a face's endings and add atoms; a real contact with fewer to draw on could have another barrier", "at electron barriers under 0.16 eV the Fermi level is inside r²SCAN's own conduction band, whose electrons may hold the barrier up", "in its cell the two crystals have mixed, so the interface isn't abrupt: the barrier there is that of the mixed layer found, and not of the contact's own crystal and face, and the interface energy includes the heat of that reaction, as far as this thin cell and short search let it go", "the search could add or remove atoms at the chemical potentials given, as if from a reservoir, and the interface energy includes what that gained; had the two crystals been their only source, with pure elements left over or the alloy's proportions shifted, the same cells would give −1.76 J/m², or less if those elements reacted in turn", "along (001) this ordered alloy is a stack of pure planes, and the search tried only three of each face's four endings, so which parent compound's layer meets the contact, and a surplus of up to a plane, may come from that limit or from only a slight preference"]}, "run_times": ["structure search with the learned potential PET-MAD (77 atoms): 414 s on 16 vCPUs (AMD EPYC).", "r²SCAN relaxation in our DFT code (77 atoms): 89 s on 16 vCPUs (AMD EPYC).", "r²SCAN single point in our DFT code (77 atoms): 345 s on 16 vCPUs (AMD EPYC)."]}